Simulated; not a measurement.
{"material": "amorphous Nb₂O₅ on InAs", "family": "amorphous insulators on silicon, germanium and other cubic channels", "design": {"channel": "InAs", "host": "Nb", "guest": null, "share": 0.2, "nitrogen": 0}, "what": "one periodic stack of amorphous Nb₂O₅ and InAs(001), with two interfaces", "formula": "In48Nb42As40O117", "method": "A stack is periodic, with two abrupt interfaces on InAs(001), and has no native oxide, interlayer, hydrogen or fixed charge. Both of the channel's faces end in In. The insulator has just enough extra anions to take the electrons of the faces' cut bonds. The insulator was melted and quenched between the faces by the learned potential PET-MAD, with every mass set to 25 u, under restraints that keep the channel whole, its back bonds free of anions, the anions apart and the film unpolarised. Then r²SCAN relaxed it for up to about eight steps at one k-point, with the channel's inner planes held, and lined up the two sides by the potentials at their atoms. The insulator's edges are medians over 6 cells of the glass alone, which PET-MAD quenched and r²SCAN relaxed. They are from PBE0 with 1/ε∞ of exact exchange, in one snapshot of PET-MAD's zero-point and 300 K vibrations. The channel's edges are HSE06's at r²SCAN's lattice, with the valence edge raised as spin–orbit coupling raises r²SCAN's. The code is our DFT code, but for the channel's lattice and spin–orbit shift and the glass's ε∞, which are VASP's.", "check_against_measurements": {"summary": "This method failed its check, against internal photoemission from one group on 12 channels and photoemission from seven groups on silicon. Between channels, a change in the insulator's conduction edge over the channel's valence edge was 0.68 eV off (root mean square), where 0.5 was allowed and predicting no change gives 0.70. A change of insulator was 0.69 eV off for electrons, against 0.64, and 0.87 for holes, against 0.92. Without silica, both were about twice as far off as predicting no change. Against internal photoemission, the conduction edges of insulators other than silica lay 0.5 eV too low on silicon, on average, and 0.5 eV too high on germanium. Barriers for holes were 0.7 eV too high on average, and Al₂O₃'s and HfO₂'s on silicon 0.9 to 2.3 eV too high. Nine of the alloy channels weren't compared, SiGe among them. The channel's gap, which the barrier for electrons subtracts, is unchecked, as are the density, the permittivity and the bonds.", "properties": {}}, "caveats": ["The potential feels no long-range field, and it sets where the ions near the interface end up, and so the interface's dipole. Melting eight pairs again in r²SCAN moved their mean barriers by up to 0.7 eV, and the standard errors leave that out.", "A stack has a gap if r²SCAN gives it over 0.3 eV at its one k-point. The others are averaged in, and the mean is unsound if they are the majority.", "By our own rule, a cell is partly crystallised if its cations' strongest Bragg peak is over half a perfect crystal's. Glassy ones have 0.15 to 0.4 of it, and some lie between.", "The hybrid's gaps of these glasses can miss those of real films by about 2 eV either way. Silica's is 9.9 eV against a measured 8.9 (Afanas'ev and Stesmans, 2000)."], "this_stack": {"electron_barrier_ev": 1.852, "hole_barrier_ev": 3.18, "r2scan_gap_at_one_k_point_ev": 1.172}, "mean_of_all_stacks": {"electron_barrier_ev": 1.996, "hole_barrier_ev": 3.036, "percent_with_a_gap": 100.0}, "partly_crystallised": false, "strongest_bragg_peak_of_the_cations": 0.212, "mean_atom_of_the_channel_faces": {"bonds_to_insulator_anions": 2.812, "bonds_to_insulator_cations": 0.188, "bonds_along_the_face": 0.0, "share_with_under_four_bonds": 0.0}, "largest_force_left_ev_angstrom": 0.139, "quench_ps": 14.4, "structure_from_learned_potential": {"lattice_angstrom": [[12.219, 0.0, 0.0], [0.0, 12.219, 0.0], [0.0, 0.0, 36.691]], "sites_fractional": [["In", 0.9665, 0.9863, 0.4271], ["In", 0.302, 0.2471, 0.4257], ["In", 0.9933, 0.5157, 0.4209], ["In", 0.3005, 0.8025, 0.4152], ["In", 0.5342, 0.0158, 0.4178], ["In", 0.7557, 0.258, 0.4144], ["In", 0.4936, 0.4795, 0.4082], ["In", 0.7649, 0.7647, 0.4188], ["As", 0.138, 0.3767, 0.3865], ["As", 0.3843, 0.1192, 0.374], ["As", 0.1295, 0.8916, 0.3795], ["As", 0.3754, 0.6317, 0.3765], ["As", 0.6328, 0.3717, 0.3677], ["As", 0.8902, 0.131, 0.3762], ["As", 0.63, 0.8723, 0.3744], ["As", 0.8849, 0.6387, 0.3738], ["In", 0.0139, 0.2598, 0.3362], ["In", 0.2494, 0.0038, 0.3331], ["In", 0.0137, 0.7621, 0.3336], ["In", 0.2459, 0.5001, 0.3362], ["In", 0.4987, 0.2479, 0.331], ["In", 0.7566, 0.0055, 0.3347], ["In", 0.503, 0.7504, 0.3329], ["In", 0.7588, 0.5092, 0.3323], ["As", 0.125, 0.125, 0.2914], ["As", 0.375, 0.375, 0.2914], ["As", 0.125, 0.625, 0.2914], ["As", 0.375, 0.875, 0.2914], ["As", 0.625, 0.125, 0.2914], ["As", 0.875, 0.375, 0.2914], ["As", 0.625, 0.625, 0.2914], ["As", 0.875, 0.875, 0.2914], ["In", 0.0, 0.0, 0.2498], ["In", 0.25, 0.25, 0.2498], ["In", 0.0, 0.5, 0.2498], ["In", 0.25, 0.75, 0.2498], ["In", 0.5, 0.0, 0.2498], ["In", 0.75, 0.25, 0.2498], ["In", 0.5, 0.5, 0.2498], ["In", 0.75, 0.75, 0.2498], ["As", 0.125, 0.375, 0.2081], ["As", 0.375, 0.125, 0.2081], ["As", 0.125, 0.875, 0.2081], ["As", 0.375, 0.625, 0.2081], ["As", 0.625, 0.375, 0.2081], ["As", 0.875, 0.125, 0.2081], ["As", 0.625, 0.875, 0.2081], ["As", 0.875, 0.625, 0.2081], ["In", 0.0, 0.25, 0.1665], ["In", 0.25, 0.0, 0.1665], ["In", 0.0, 0.75, 0.1665], ["In", 0.25, 0.5, 0.1665], ["In", 0.5, 0.25, 0.1665], ["In", 0.75, 0.0, 0.1665], ["In", 0.5, 0.75, 0.1665], ["In", 0.75, 0.5, 0.1665], ["As", 0.125, 0.125, 0.1249], ["As", 0.375, 0.375, 0.1249], ["As", 0.125, 0.625, 0.1249], ["As", 0.375, 0.875, 0.1249], ["As", 0.625, 0.125, 0.1249], ["As", 0.875, 0.375, 0.1249], ["As", 0.625, 0.625, 0.1249], ["As", 0.875, 0.875, 0.1249], ["In", 0.9954, 0.0048, 0.0839], ["In", 0.2427, 0.2544, 0.083], ["In", 0.0048, 0.4957, 0.0799], ["In", 0.2497, 0.7525, 0.0842], ["In", 0.5039, 0.9948, 0.0827], ["In", 0.7495, 0.2525, 0.0826], ["In", 0.497, 0.504, 0.0848], ["In", 0.7536, 0.7457, 0.0818], ["As", 0.1323, 0.3739, 0.0346], ["As", 0.3614, 0.1153, 0.0458], ["As", 0.1199, 0.8754, 0.0434], ["As", 0.3627, 0.6184, 0.0424], ["As", 0.6307, 0.3927, 0.0431], ["As", 0.8816, 0.1329, 0.0411], ["As", 0.6247, 0.8664, 0.0387], ["As", 0.8706, 0.6154, 0.0387], ["In", 0.9899, 0.2627, 0.9902], ["In", 0.2199, 0.0098, 0.998], ["In", 0.0132, 0.7361, 0.0015], ["In", 0.2677, 0.4979, 0.9872], ["In", 0.4834, 0.2646, 0.0155], ["In", 0.7738, 0.9833, 0.0031], ["In", 0.5132, 0.704, 0.0011], ["In", 0.76, 0.4856, 0.9876], ["Nb", 0.5751, 0.9467, 0.7098], ["O", 0.5371, 0.6017, 0.6619], ["O", 0.7192, 0.4877, 0.515], ["Nb", 0.2101, 0.4482, 0.8035], ["Nb", 0.7795, 0.8438, 0.6534], ["Nb", 0.5397, 0.507, 0.9339], ["O", 0.4665, 0.619, 0.7383], ["Nb", 0.0289, 0.5235, 0.9393], ["O", 0.5033, 0.4017, 0.5082], ["O", 0.5117, 0.2505, 0.7137], ["O", 0.701, 0.6555, 0.7504], ["Nb", 0.6213, 0.3433, 0.6879], ["O", 0.6856, 0.105, 0.4314], ["Nb", 0.7372, 0.5114, 0.4641], ["O", 0.4576, 0.1945, 0.5217], ["O", 0.741, 0.8372, 0.95], ["O", 0.7367, 0.2426, 0.7534], ["O", 0.297, 0.7723, 0.7199], ["Nb", 0.3594, 0.1868, 0.8142], ["O", 0.7753, 0.089, 0.9571], ["O", 0.4976, 0.3622, 0.6541], ["O", 0.4661, 0.7757, 0.51], ["O", 0.2537, 0.2096, 0.4809], ["Nb", 0.7651, 0.7323, 0.7897], ["Nb", 0.7772, 0.1854, 0.798], ["O", 0.7345, 0.2343, 0.6836], ["O", 0.0994, 0.5925, 0.9805], ["Nb", 0.5907, 0.1261, 0.5508], ["O", 0.0135, 0.9638, 0.9187], ["O", 0.7308, 0.7205, 0.6724], ["O", 0.1253, 0.4357, 0.7562], ["Nb", 0.1433, 0.8279, 0.7291], ["O", 0.0358, 0.9088, 0.7609], ["Nb", 0.5883, 0.6372, 0.7134], ["O", 0.8262, 0.8378, 0.761], ["O", 0.0677, 0.7172, 0.7173], ["O", 0.9047, 0.2507, 0.8141], ["O", 0.8872, 0.5456, 0.953], ["O", 0.041, 0.8674, 0.4624], ["O", 0.5056, 0.1734, 0.5949], ["O", 0.7782, 0.0361, 0.8166], ["O", 0.6876, 0.4273, 0.6456], ["Nb", 0.5643, 0.4927, 0.6274], ["Nb", 0.9469, 0.6922, 0.8632], ["O", 0.4712, 0.1486, 0.4514], ["O", 0.3093, 0.3465, 0.7947], ["O", 0.8651, 0.0806, 0.7572], ["O", 0.5838, 0.1894, 0.9769], ["O", 0.9325, 0.0922, 0.6849], ["Nb", 0.1939, 0.2484, 0.6567], ["Nb", 0.5309, 0.2658, 0.4762], ["O", 0.2761, 0.5774, 0.78], ["O", 0.092, 0.3376, 0.6799], ["O", 0.0083, 0.0541, 0.8162], ["O", 0.6221, 0.0331, 0.865], ["Nb", 0.0592, 0.2025, 0.8249], ["O", 0.3688, 0.3307, 0.9733], ["O", 0.8207, 0.3134, 0.9739], ["Nb", 0.3075, 0.5781, 0.8909], ["O", 0.346, 0.0013, 0.5072], ["O", 0.7946, 0.6493, 0.4604], ["O", 0.9104, 0.8894, 0.983], ["O", 0.2107, 0.7931, 0.78], ["O", 0.0225, 0.7622, 0.9388], ["O", 0.4409, 0.0816, 0.8373], ["Nb", 0.1531, 0.8424, 0.9147], ["O", 0.0091, 0.57, 0.887], ["O", 0.6519, 0.1529, 0.5018], ["Nb", 0.8965, 0.8647, 0.932], ["O", 0.8475, 0.4287, 0.4379], ["O", 0.8884, 0.0913, 0.4675], ["O", 0.2452, 0.7243, 0.9026], ["O", 0.119, 0.938, 0.6887], ["O", 0.6098, 0.9364, 0.4694], ["O", 0.906, 0.0229, 0.6144], ["O", 0.2168, 0.1664, 0.8315], ["O", 0.8175, 0.9086, 0.4427], ["O", 0.6492, 0.3, 0.5571], ["O", 0.3099, 0.2216, 0.5691], ["Nb", 0.6415, 0.7422, 0.928], ["Nb", 0.7066, 0.2217, 0.9504], ["Nb", 0.8161, 0.9785, 0.5751], ["O", 0.7154, 0.0915, 0.5814], ["Nb", 0.7289, 0.9306, 0.8538], ["O", 0.2256, 0.516, 0.9297], ["O", 0.3529, 0.1938, 0.657], ["O", 0.6445, 0.6196, 0.9702], ["O", 0.0946, 0.2075, 0.7707], ["Nb", 0.9213, 0.9541, 0.7888], ["O", 0.9401, 0.2943, 0.726], ["O", 0.2068, 0.8792, 0.9592], ["O", 0.2389, 0.5244, 0.8504], ["O", 0.2203, 0.2215, 0.9106], ["O", 0.614, 0.5473, 0.5825], ["O", 0.8146, 0.9492, 0.8943], ["O", 0.0397, 0.3776, 0.9476], ["O", 0.7702, 0.9731, 0.5238], ["Nb", 0.5403, 0.7261, 0.8382], ["O", 0.4134, 0.9005, 0.4422], ["O", 0.6272, 0.0023, 0.7491], ["O", 0.4615, 0.195, 0.9064], ["O", 0.3266, 0.0892, 0.9612], ["O", 0.0581, 0.7891, 0.8664], ["O", 0.67, 0.2245, 0.9004], ["O", 0.6308, 0.4668, 0.7148], ["O", 0.4665, 0.4056, 0.5888], ["O", 0.4584, 0.2802, 0.839], ["Nb", 0.3469, 0.2172, 0.9381], ["O", 0.4451, 0.7661, 0.7985], ["Nb", 0.1098, 0.1014, 0.9126], ["O", 0.6241, 0.8105, 0.879], ["O", 0.5147, 0.783, 0.9483], ["O", 0.8707, 0.8586, 0.8288], ["Nb", 0.3316, 0.7137, 0.7663], ["O", 0.9607, 0.9616, 0.5493], ["O", 0.925, 0.8661, 0.6643], ["O", 0.2495, 0.3424, 0.6228], ["O", 0.0403, 0.6191, 0.4652], ["O", 0.3721, 0.1469, 0.7631], ["O", 0.0878, 0.1277, 0.9634], ["O", 0.6899, 0.9567, 0.6739], ["O", 0.4341, 0.5633, 0.9665], ["O", 0.6102, 0.5494, 0.4412], ["O", 0.6321, 0.3977, 0.9507], ["O", 0.2365, 0.2327, 0.7119], ["Nb", 0.3892, 0.1658, 0.712], ["O", 0.6309, 0.6275, 0.8206], ["Nb", 0.473, 0.907, 0.494], ["Nb", 0.0971, 0.3076, 0.733], ["O", 0.662, 0.8321, 0.8134], ["Nb", 0.3033, 0.1396, 0.5218], ["O", 0.5562, 0.7967, 0.7133], ["O", 0.6628, 0.228, 0.8277], ["O", 0.0294, 0.1755, 0.8776], ["Nb", 0.8471, 0.1803, 0.7157], ["Nb", 0.024, 0.9954, 0.653], ["O", 0.4389, 0.0253, 0.6998], ["Nb", 0.1019, 0.9331, 0.5595], ["O", 0.4286, 0.665, 0.8673], ["O", 0.8445, 0.7369, 0.8979], ["O", 0.1, 0.3593, 0.8259], ["O", 0.4262, 0.471, 0.9007], ["O", 0.1241, 0.7976, 0.5339], ["O", 0.1766, 0.0576, 0.5446], ["O", 0.1027, 0.9228, 0.6098], ["O", 0.1998, 0.9855, 0.8949], ["O", 0.1131, 0.1284, 0.6411], ["O", 0.6193, 0.6003, 0.9025], ["O", 0.537, 0.9917, 0.5397], ["O", 0.8753, 0.6518, 0.8171], ["Nb", 0.557, 0.1775, 0.8643], ["Nb", 0.3975, 0.2752, 0.6071], ["O", 0.7638, 0.8529, 0.6007], ["Nb", 0.7522, 0.0304, 0.4747], ["O", 0.4311, 0.3537, 0.4415], ["Nb", 0.1031, 0.7483, 0.4829], ["Nb", 0.6021, 0.432, 0.5447], ["O", 0.6598, 0.33, 0.4577], ["O", 0.239, 0.7429, 0.4641]]}, "structure_after_r2scan": {"lattice_angstrom": [[12.219, 0.0, 0.0], [0.0, 12.219, 0.0], [0.0, 0.0, 36.691]], "sites_fractional": [["In", 0.9783, 0.9701, 0.4238], ["In", 0.2851, 0.2519, 0.424], ["In", 0.9805, 0.5038, 0.4224], ["In", 0.3036, 0.7974, 0.4156], ["In", 0.5428, 0.0107, 0.4189], ["In", 0.7514, 0.2533, 0.4186], ["In", 0.4904, 0.4804, 0.4067], ["In", 0.7607, 0.7539, 0.4172], ["As", 0.129, 0.3739, 0.3861], ["As", 0.3833, 0.1171, 0.3768], ["As", 0.1347, 0.8853, 0.3783], ["As", 0.3746, 0.6303, 0.3749], ["As", 0.6306, 0.3644, 0.3699], ["As", 0.889, 0.1282, 0.3782], ["As", 0.6312, 0.8694, 0.3735], ["As", 0.8827, 0.6291, 0.3737], ["In", 0.0072, 0.2534, 0.3359], ["In", 0.252, 0.0059, 0.3333], ["In", 0.0107, 0.7574, 0.334], ["In", 0.2441, 0.4978, 0.3358], ["In", 0.4948, 0.2442, 0.332], ["In", 0.7581, 0.0066, 0.3351], ["In", 0.5023, 0.7503, 0.3322], ["In", 0.7534, 0.5031, 0.3329], ["As", 0.125, 0.125, 0.2914], ["As", 0.375, 0.375, 0.2914], ["As", 0.125, 0.625, 0.2914], ["As", 0.375, 0.875, 0.2914], ["As", 0.625, 0.125, 0.2914], ["As", 0.875, 0.375, 0.2914], ["As", 0.625, 0.625, 0.2914], ["As", 0.875, 0.875, 0.2914], ["In", 0.0, 0.0, 0.2498], ["In", 0.25, 0.25, 0.2498], ["In", 0.0, 0.5, 0.2498], ["In", 0.25, 0.75, 0.2498], ["In", 0.5, 0.0, 0.2498], ["In", 0.75, 0.25, 0.2498], ["In", 0.5, 0.5, 0.2498], ["In", 0.75, 0.75, 0.2498], ["As", 0.125, 0.375, 0.2081], ["As", 0.375, 0.125, 0.2081], ["As", 0.125, 0.875, 0.2081], ["As", 0.375, 0.625, 0.2081], ["As", 0.625, 0.375, 0.2081], ["As", 0.875, 0.125, 0.2081], ["As", 0.625, 0.875, 0.2081], ["As", 0.875, 0.625, 0.2081], ["In", 0.0, 0.25, 0.1665], ["In", 0.25, 0.0, 0.1665], ["In", 0.0, 0.75, 0.1665], ["In", 0.25, 0.5, 0.1665], ["In", 0.5, 0.25, 0.1665], ["In", 0.75, 0.0, 0.1665], ["In", 0.5, 0.75, 0.1665], ["In", 0.75, 0.5, 0.1665], ["As", 0.125, 0.125, 0.1249], ["As", 0.375, 0.375, 0.1249], ["As", 0.125, 0.625, 0.1249], ["As", 0.375, 0.875, 0.1249], ["As", 0.625, 0.125, 0.1249], ["As", 0.875, 0.375, 0.1249], ["As", 0.625, 0.625, 0.1249], ["As", 0.875, 0.875, 0.1249], ["In", 0.9947, 0.0048, 0.0829], ["In", 0.2427, 0.2538, 0.0825], ["In", 0.0016, 0.4976, 0.0794], ["In", 0.2459, 0.7553, 0.0837], ["In", 0.5008, 0.9967, 0.0822], ["In", 0.7477, 0.2533, 0.0818], ["In", 0.4954, 0.5048, 0.0844], ["In", 0.7519, 0.747, 0.0815], ["As", 0.1252, 0.3696, 0.0347], ["As", 0.3562, 0.1123, 0.0437], ["As", 0.1174, 0.8756, 0.0412], ["As", 0.352, 0.612, 0.0428], ["As", 0.6253, 0.3912, 0.0412], ["As", 0.8729, 0.1272, 0.0391], ["As", 0.6176, 0.8632, 0.0383], ["As", 0.8627, 0.6126, 0.0377], ["In", 0.9815, 0.2544, 0.9898], ["In", 0.2112, 0.0126, 0.9945], ["In", 0.0065, 0.7329, 0.001], ["In", 0.2587, 0.4892, 0.9872], ["In", 0.476, 0.2633, 0.0137], ["In", 0.7616, 0.9783, 0.0002], ["In", 0.4998, 0.7018, 0.002], ["In", 0.7498, 0.4802, 0.9855], ["Nb", 0.5839, 0.9011, 0.7082], ["O", 0.5441, 0.5574, 0.6691], ["O", 0.7129, 0.4815, 0.5175], ["Nb", 0.1949, 0.4238, 0.802], ["Nb", 0.8002, 0.8167, 0.6486], ["Nb", 0.5239, 0.5075, 0.9313], ["O", 0.4568, 0.5845, 0.7457], ["Nb", 0.0214, 0.5155, 0.9402], ["O", 0.4962, 0.3948, 0.5165], ["O", 0.5165, 0.1995, 0.7158], ["O", 0.6991, 0.6153, 0.755], ["Nb", 0.6391, 0.2956, 0.6975], ["O", 0.7022, 0.0908, 0.4332], ["Nb", 0.726, 0.5051, 0.4667], ["O", 0.4796, 0.1783, 0.5198], ["O", 0.7276, 0.849, 0.9478], ["O", 0.7261, 0.224, 0.7434], ["O", 0.3031, 0.7473, 0.7249], ["Nb", 0.3503, 0.1635, 0.8123], ["O", 0.7626, 0.0877, 0.955], ["O", 0.5223, 0.3158, 0.6594], ["O", 0.4728, 0.7602, 0.5087], ["O", 0.2817, 0.2091, 0.4826], ["Nb", 0.7588, 0.705, 0.7917], ["Nb", 0.7662, 0.1613, 0.7894], ["O", 0.7446, 0.1867, 0.677], ["O", 0.0907, 0.5868, 0.9806], ["Nb", 0.6114, 0.1075, 0.5483], ["O", 0.0049, 0.9595, 0.9183], ["O", 0.7542, 0.6908, 0.663], ["O", 0.1265, 0.4017, 0.7519], ["Nb", 0.1473, 0.8014, 0.7304], ["O", 0.0278, 0.879, 0.76], ["Nb", 0.5793, 0.5902, 0.721], ["O", 0.8162, 0.8062, 0.7602], ["O", 0.0787, 0.6852, 0.72], ["O", 0.8927, 0.2214, 0.8062], ["O", 0.8794, 0.5393, 0.9529], ["O", 0.0483, 0.8451, 0.4591], ["O", 0.5311, 0.1452, 0.5968], ["O", 0.7678, 0.0135, 0.8112], ["O", 0.7094, 0.394, 0.6589], ["Nb", 0.5888, 0.4504, 0.6358], ["Nb", 0.9383, 0.6837, 0.8642], ["O", 0.4943, 0.1512, 0.4498], ["O", 0.2977, 0.3232, 0.7968], ["O", 0.8534, 0.05, 0.7516], ["O", 0.5707, 0.1954, 0.9719], ["O", 0.955, 0.059, 0.6822], ["Nb", 0.2047, 0.2089, 0.6549], ["Nb", 0.5058, 0.278, 0.4752], ["O", 0.2606, 0.556, 0.782], ["O", 0.0985, 0.2983, 0.6761], ["O", 0.9943, 0.029, 0.8133], ["O", 0.6164, 0.0247, 0.8607], ["Nb", 0.0495, 0.1752, 0.8208], ["O", 0.3594, 0.3271, 0.9722], ["O", 0.8089, 0.3084, 0.9717], ["Nb", 0.286, 0.5626, 0.8886], ["O", 0.3629, 0.9909, 0.505], ["O", 0.7848, 0.6406, 0.4602], ["O", 0.8989, 0.8836, 0.9815], ["O", 0.2088, 0.7758, 0.7836], ["O", 0.0137, 0.7578, 0.9392], ["O", 0.4245, 0.0677, 0.841], ["Nb", 0.1436, 0.8338, 0.9141], ["O", 0.004, 0.5651, 0.8883], ["O", 0.7001, 0.1165, 0.5068], ["Nb", 0.888, 0.8617, 0.9305], ["O", 0.834, 0.4169, 0.4401], ["O", 0.9087, 0.0651, 0.4677], ["O", 0.2275, 0.7103, 0.9019], ["O", 0.1337, 0.9029, 0.6889], ["O", 0.6237, 0.9175, 0.4674], ["O", 0.9141, 0.9681, 0.6167], ["O", 0.2044, 0.1437, 0.8291], ["O", 0.8302, 0.8915, 0.4384], ["O", 0.6604, 0.2777, 0.5554], ["O", 0.3374, 0.1902, 0.5709], ["Nb", 0.6243, 0.7492, 0.9307], ["Nb", 0.6975, 0.2208, 0.9471], ["Nb", 0.8266, 0.9404, 0.5703], ["O", 0.7351, 0.057, 0.5787], ["Nb", 0.7195, 0.9166, 0.8509], ["O", 0.2143, 0.5037, 0.9304], ["O", 0.3673, 0.1529, 0.6579], ["O", 0.6362, 0.6252, 0.9665], ["O", 0.0914, 0.1742, 0.7674], ["Nb", 0.91, 0.9264, 0.7855], ["O", 0.9417, 0.2603, 0.7218], ["O", 0.2013, 0.8744, 0.9574], ["O", 0.2148, 0.4968, 0.8506], ["O", 0.2127, 0.2161, 0.9084], ["O", 0.6414, 0.5085, 0.5918], ["O", 0.8079, 0.9401, 0.8904], ["O", 0.0303, 0.3692, 0.9485], ["O", 0.7913, 0.9217, 0.521], ["Nb", 0.537, 0.699, 0.8441], ["O", 0.4214, 0.891, 0.4419], ["O", 0.6297, 0.9618, 0.7475], ["O", 0.4527, 0.1986, 0.9019], ["O", 0.3256, 0.0879, 0.9582], ["O", 0.0461, 0.7844, 0.8665], ["O", 0.6619, 0.2226, 0.8962], ["O", 0.6201, 0.4235, 0.7229], ["O", 0.4902, 0.374, 0.5954], ["O", 0.4623, 0.2608, 0.8308], ["Nb", 0.3419, 0.2166, 0.9353], ["O", 0.4458, 0.7414, 0.8026], ["Nb", 0.106, 0.094, 0.9103], ["O", 0.6107, 0.8084, 0.8795], ["O", 0.4998, 0.7944, 0.9512], ["O", 0.8609, 0.8365, 0.8275], ["Nb", 0.3281, 0.6915, 0.7721], ["O", 0.9795, 0.9546, 0.5501], ["O", 0.9452, 0.8275, 0.6664], ["O", 0.27, 0.3053, 0.6238], ["O", 0.0329, 0.5993, 0.4668], ["O", 0.3658, 0.1118, 0.7635], ["O", 0.0868, 0.1191, 0.9622], ["O", 0.6997, 0.9166, 0.6735], ["O", 0.4271, 0.5612, 0.9662], ["O", 0.5947, 0.5382, 0.4461], ["O", 0.6262, 0.4047, 0.9463], ["O", 0.2391, 0.1912, 0.7098], ["Nb", 0.3933, 0.1195, 0.7116], ["O", 0.6268, 0.6019, 0.8253], ["Nb", 0.4877, 0.8907, 0.4927], ["Nb", 0.0994, 0.2726, 0.7292], ["O", 0.6553, 0.8041, 0.8148], ["Nb", 0.3211, 0.1249, 0.5224], ["O", 0.5698, 0.7502, 0.7143], ["O", 0.6601, 0.2036, 0.8214], ["O", 0.0213, 0.158, 0.8741], ["Nb", 0.8579, 0.1412, 0.7079], ["Nb", 0.0381, 0.9502, 0.6495], ["O", 0.4433, 0.9786, 0.701], ["Nb", 0.119, 0.9147, 0.5573], ["O", 0.4009, 0.6423, 0.8638], ["O", 0.8362, 0.7298, 0.899], ["O", 0.0806, 0.3338, 0.8212], ["O", 0.4106, 0.4595, 0.901], ["O", 0.1323, 0.7825, 0.5305], ["O", 0.1947, 0.0398, 0.5437], ["O", 0.1201, 0.8881, 0.6073], ["O", 0.1915, 0.9774, 0.893], ["O", 0.1288, 0.0891, 0.6376], ["O", 0.5827, 0.6161, 0.8989], ["O", 0.5503, 0.9747, 0.5377], ["O", 0.8701, 0.63, 0.8194], ["Nb", 0.5528, 0.169, 0.8611], ["Nb", 0.423, 0.2392, 0.6112], ["O", 0.7736, 0.8168, 0.5959], ["Nb", 0.7711, 0.008, 0.4737], ["O", 0.4125, 0.361, 0.4415], ["Nb", 0.106, 0.7268, 0.4806], ["Nb", 0.6083, 0.4125, 0.5495], ["O", 0.6455, 0.3216, 0.4623], ["O", 0.2396, 0.7139, 0.4599]]}, "definitions": "The barrier for holes is the channel's valence edge less the insulator's, and that for electrons is the insulator's conduction edge less the channel's. By our own rule, the glass's valence edge passes over one filled level for every 20 anions, which in oxides usually puts it 0.2 to 0.7 eV under the highest, and with nitrogen can put it further. Its conduction edge passes over up to as many empty levels that are spread over fewer than ten atoms.", "run_times": ["r²SCAN and HSE06 on the channel's crystal in our DFT code (8 atoms): 52 s on 16 vCPUs (AMD EPYC).", "melt, quench and vibrations of the glass with PET-MAD, 6 runs (98 atoms): 1,696 to 1,790 s each on 4 vCPUs (Intel Xeon).", "r²SCAN relaxation of the glass in our DFT code, 6 runs (98 atoms): 217 to 749 s each on 16 vCPUs (AMD EPYC, Intel Xeon).", "levels of the glass in our DFT code, once with HSE06 and twice with dielectric-dependent PBE0, 6 runs (98 atoms): 242 to 459 s each on 16 vCPUs (AMD EPYC).", "melt and quench of the insulator on the channel with PET-MAD, 10 runs (247 atoms): 518 to 1,305 s each on 16 vCPUs (AMD EPYC, Intel Xeon).", "r²SCAN relaxation of the stack in our DFT code, 10 runs (247 atoms): 388 to 984 s each on 16 vCPUs (AMD EPYC, Intel Xeon)."]}